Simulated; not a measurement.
{"formula": "La4NiZn", "space_group": "F-43m", "property": "relaxed structure and formation energy", "method": {"name": "r²SCAN", "program": "dft", "known_error": "On alloys and other crystals with few anions or none in our tests, it missed measured formation enthalpies by 0.05 eV per atom and volumes by 1.5% on average. Its competing phases and elements may have used any of our builds. Put on one zero, their energies agreed within 0.13 meV per atom in nine of ten, but about one magnetic run in fifty ended in another state."}, "notes": ["A learned potential took the relaxation's first steps, and DFT finished it. No distortion of lower symmetry was looked for, except any that an order of spins or orbitals brings, so the crystal may be unstable against one.", "The hull is built from a list of measured and predicted phases of these elements, in the same method. Most of those were relaxed by a learned potential and then loosely by DFT, which in a few left the potential's cell as it was.", "In our tests the cohesive energies of 22 transition metals missed by 0.4 eV per atom on average, and a compound carries its elements' errors in proportion.", "The states at the Fermi level are averaged over about 0.1 eV.", "A label such as La1 counts that element's sites, in the structure's order.", "The formation energy is relative to double hcp La, ferromagnetic fcc Ni and hcp Zn.", "Our list of phases has no other structure of this formula, so none was compared."], "values": {"formation_energy_eV_per_atom": -0.206, "energy_above_hull_meV_per_atom": 22, "cohesive_energy_eV_per_atom": 3.85, "band_gap_eV": 0.0, "states_at_fermi_level_per_eV_per_atom": 0.85, "unenhanced_sommerfeld_coefficient_mJ_per_K2_per_mol_of_atoms": 2.0, "density_g_per_cm3": 6.68, "volume_Å3_per_atom": 28.15, "magnetic_order": "none", "dimensions_of_bonding": 3, "is_polar": false, "nearest_neighbours_Å": {"La–Ni": 2.89, "Zn–Zn": 2.91, "La–Zn": 3.48}, "neighbours": {"La1": "3 Ni at 2.90 Å, 3 Zn at 3.48 Å and 9 La (3 at 3.55, 3 at 3.65 and 3 at 3.90 Å)", "La2": "2 Zn at 3.48 Å, 2 Ni at 3.55 Å and 10 La (2 at 3.55, 4 at 3.66 and 4 at 3.71 Å)", "La3": "2 Ni at 2.89 Å (149° apart), 2 Zn at 3.51 Å and 10 La (2 at 3.65, 4 at 3.66 and 4 at 3.88 Å)", "Ni": "9 La (3 at 2.89, 3 at 2.90 and 3 at 3.55 Å)", "Zn": "3 Zn at 2.91 Å and 9 La (6 at 3.48 and 3 at 3.51 Å) [icosahedron]"}, "lowest_mixture_of_other_formulas": [{"formula": "La7Ni3", "space_group": "P6_3mc", "share_of_atoms": 0.556, "formation_energy_eV_per_atom": -0.2, "structure_is_from": "the Materials Project"}, {"formula": "La2Zn", "space_group": "I4/mmm", "share_of_atoms": 0.333, "formation_energy_eV_per_atom": -0.242, "structure_is_by_analogy": true}, {"formula": "LaZn", "space_group": "Pm-3m", "share_of_atoms": 0.111, "formation_energy_eV_per_atom": -0.329, "structure_is_from": "the Materials Project"}], "energy_above_that_mixture_meV_per_atom": 22}, "structure": {"cell": {"a": 13.93}, "sites": [["La", "16e", 0.0991, 0.0991, 0.0991], ["La", "24f", 0.3119, 0, 0], ["La", "24g", 0.5529, 0.25, 0.25], ["Ni", "16e", 0.8916, 0.8916, 0.8916], ["Zn", "16e", 0.3238, 0.3238, 0.3238]], "relaxed_in": "r²SCAN", "before_relaxation": {"source": "a guess, made by putting other elements into a known structure and scaling its cell", "space_group": "F-43m", "cell": {"a": 13.999}, "sites": [["La", "16e", 0.0969, 0.0969, 0.0969], ["La", "24f", 0.3114, 0, 0], ["La", "24g", 0.5572, 0.25, 0.25], ["Ni", "16e", 0.8918, 0.8918, 0.8918], ["Zn", "16e", 0.328, 0.328, 0.328]]}}, "notes_on_the_results": {"notes": ["No lower state came from starting with parallel or opposed spins."]}, "run_times": {"relaxation_and_ground_state": ["The learned potential PET-OMat, first guess at the structure, which DFT may not use (24 atoms): 11 s on 4 vCPUs (AMD EPYC).", "r²SCAN single point, 3 runs (24 atoms): from 22 s (4×4×4 k-mesh, light settings) to 48 s (16 k-points, spin-polarised) on 4 vCPUs (Intel Xeon), summing to 1.8 min.", "r²SCAN single point, 8 runs (spin-polarised, light settings): from 38 s (24 atoms, 4×4×4 k-mesh) to 2.9 min (48 atoms, 32 k-points) on 16 vCPUs, summing to 13 min.", "r²SCAN relaxation (24 atoms, 4×4×4 k-mesh, 5 steps): 37 s on 16 vCPUs (Intel Xeon).", "r²SCAN single point with band energies (24 atoms, 4×4×4 k-mesh, bands at 32 k-points): 49 s on 16 vCPUs (Intel Xeon).", "Together these used 4.1 vCPU-hours."]}}